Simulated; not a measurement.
{"material": "Au(001) on MoO₂(−101) (tugarinovite structure)", "family": "metal films on metallic oxides", "design": {"metal": "Au(001)", "substrate": "MoO2(-101)"}, "interface": "Au(001) on MoO₂(−101) (tugarinovite structure)", "metal_structure": "fcc", "model": "A clean film on a clean face, at 0 K. It is strained to a common cell with at least six of its atoms to a layer, and never to a smaller one or a multiple of that, even where the two lattices match, so it usually meets the face at many different sites. The work of adhesion is the work to part them, or twice the metal's surface energy if that is less. The contact angle follows from it by the Young–Dupré equation.", "method": "r²SCAN+rVV10 with PAW at 450 eV, in the DFT code. The learned potential PET-MAD searched for the face's reconstruction and the film's placing, and DFT relaxed the lowest that it found, with the ceramic's lower half held and the film's outer layers rigid. There is no dipole correction. Each material's crystal and surface energy, and an insulator's band edges, were calculated once beforehand, and aren't among this design's timed runs.", "check_against_measurements": {"summary": "No measurement of wetting was found for these crystals, so the values are unchecked. On insulating oxides and halides, the same method's changes were 0.73 J/m² off, against 0.84 for predicting none.", "properties": {}}, "known_limit": "There is no Hubbard U, and no spin unless the metal is a magnet, so the oxide's metal ions at the cut face may be poorly described.", "work_of_adhesion_J_per_m2": 0.59, "work_to_part_J_per_m2": 0.59, "work_to_part_before_sides_relax_J_per_m2": 0.62, "work_to_part_by_PET_MAD_J_per_m2": 0.04, "given_back_as_sides_relax_J_per_m2": {"film": 0.0, "ceramic": 0.03}, "contact_angle_degrees": 125, "metal_surface_energy_J_per_m2": 1.39, "ceramic_surface_energy_mean_of_both_faces_J_per_m2": 2.04, "first_layer_above_highest_ceramic_atom_angstrom": 2.31, "first_layer_to_nearest_ceramic_atom": {"Au–O": {"least_angstrom": 2.36, "mean_angstrom": 2.72, "film_atoms": 10, "film_atoms_near_the_least": 6, "near_means_within_angstrom": 0.35}, "Au–Mo": {"least_angstrom": 3.87, "mean_angstrom": 4.11, "film_atoms": 10, "film_atoms_near_the_least": 8, "near_means_within_angstrom": 0.35}}, "in_the_top_angstrom_of_a_cell_of_the_bare_face": "2 O", "area_angstrom2": 81.1, "film_principal_strains": [0.0065, -0.041], "angle_as_laid_between_film_shortest_in_plane_bond_and_face_shortest_repeat_degrees": 0.0, "k_mesh": [5, 2, 1], "crystals": ["MoO₂ is indexed in P21/c, with a = 5.522 Å, b = 4.864 Å, c = 5.625 Å, β = 120.2°, as DFT relaxed it. It started from the Materials Project's entry mp-559140, which PET-MAD relaxed first."], "structure_relaxed_by_PET_MAD": {"cell_angstrom": [[-5.561, 0.0, 0.0], [0.0, -14.591, 0.0], [0.0, 0.0, 29.755]], "elements": ["O", "O", "O", "O", "O", "O", "Mo", "Mo", "Mo", "Mo", "Mo", "Mo", "O", "O", "O", "O", "O", "O", "O", "O", "O", "O", "O", "O", "Mo", "Mo", "Mo", "Mo", "Mo", "Mo", "O", "O", "O", "O", "O", "O", "O", "O", "O", "O", "O", "O", "Mo", "Mo", "Mo", "Mo", "Mo", "Mo", "O", "O", "O", "O", "O", "O", "O", "O", "O", "O", "O", "O", "Mo", "Mo", "Mo", "Mo", "Mo", "Mo", "O", "O", "O", "O", "O", "O", "Au", "Au", "Au", "Au", "Au", "Au", "Au", "Au", "Au", "Au", "Au", "Au", "Au", "Au", "Au", "Au", "Au", "Au", "Au", "Au", "Au", "Au", "Au", "Au", "Au", "Au", "Au", "Au", "Au", "Au", "Au", "Au", "Au", "Au", "Au", "Au", "Au", "Au", "Au", "Au"], "positions_angstrom": [[-1.455, -4.677, 5.5], [-1.455, -14.404, 5.5], [-1.455, -9.541, 5.5], [-4.354, -5.668, 5.898], [-4.354, -0.804, 5.898], [-4.354, -10.532, 5.898], [-2.845, -9.749, 6.731], [-2.845, -4.885, 6.731], [-2.845, -0.021, 6.731], [-0.232, -4.954, 6.943], [-0.232, -0.09, 6.943], [-0.232, -9.817, 6.943], [-4.331, -8.696, 7.688], [-4.331, -3.832, 7.688], [-4.331, -13.559, 7.688], [-1.591, -8.664, 7.896], [-1.591, -3.801, 7.896], [-1.591, -13.528, 7.896], [-2.921, -6.21, 8.111], [-2.921, -1.346, 8.111], [-2.921, -11.074, 8.111], [-0.251, -6.343, 8.22], [-0.251, -1.479, 8.22], [-0.251, -11.206, 8.22], [-4.225, -7.294, 9.199], [-4.225, -2.431, 9.199], [-4.225, -12.158, 9.199], [-1.755, -7.274, 9.308], [-1.755, -2.411, 9.308], [-1.755, -12.138, 9.308], [-0.179, -8.248, 10.226], [-0.179, -3.384, 10.226], [-0.179, -13.112, 10.226], [-3.039, -8.349, 10.389], [-3.039, -3.485, 10.389], [-3.039, -13.213, 10.389], [-4.377, -5.917, 10.517], [-4.377, -1.054, 10.517], [-4.377, -10.781, 10.517], [-1.656, -5.828, 10.712], [-1.656, -0.963, 10.703], [-1.658, -10.694, 10.71], [-0.105, -9.695, 11.596], [-0.106, -4.826, 11.598], [-0.106, -14.548, 11.582], [-3.177, -4.885, 11.712], [-3.178, -14.609, 11.701], [-3.177, -9.749, 11.71], [-1.598, -8.738, 12.722], [-1.601, -3.869, 12.73], [-1.594, -13.599, 12.7], [-4.459, -8.666, 12.846], [-4.456, -3.804, 12.854], [-4.464, -13.523, 12.826], [-0.252, -6.17, 13.112], [-0.248, -1.304, 13.097], [-0.248, -11.043, 13.093], [-3.064, -6.257, 13.21], [-3.064, -1.392, 13.178], [-3.065, -11.116, 13.218], [-1.57, -7.38, 13.997], [-1.573, -2.487, 13.991], [-1.572, -12.247, 13.988], [-4.55, -7.322, 14.11], [-4.537, -2.44, 14.098], [-4.551, -12.193, 14.115], [-3.02, -7.789, 15.248], [-3.017, -2.814, 15.27], [-3.024, -12.74, 15.191], [-0.328, -7.507, 15.486], [-0.319, -2.541, 15.478], [-0.337, -12.347, 15.472], [-5.855, -19.708, 17.978], [-5.865, -16.79, 17.928], [-5.866, -13.875, 17.962], [-5.868, -10.94, 17.949], [-5.852, -22.643, 17.909], [-8.638, -19.721, 17.948], [-8.645, -16.798, 17.904], [-8.646, -13.863, 17.914], [-8.649, -10.948, 17.945], [-8.631, -22.638, 17.861], [-7.257, -21.187, 20.049], [-7.259, -18.244, 20.056], [-7.261, -15.341, 20.032], [-7.261, -12.412, 20.062], [-7.258, -9.478, 20.034], [-4.469, -21.187, 20.048], [-4.474, -18.242, 20.058], [-4.474, -15.341, 20.028], [-4.476, -12.412, 20.062], [-4.476, -9.476, 20.032], [-5.865, -19.705, 22.205], [-5.865, -16.787, 22.205], [-5.865, -13.869, 22.205], [-5.865, -10.951, 22.205], [-5.865, -22.624, 22.205], [-8.646, -19.705, 22.205], [-8.646, -16.787, 22.205], [-8.646, -13.869, 22.205], [-8.646, -10.951, 22.205], [-8.646, -22.624, 22.205], [-7.256, -21.164, 24.255], [-7.256, -18.246, 24.255], [-7.256, -15.328, 24.255], [-7.256, -12.41, 24.255], [-7.256, -9.492, 24.255], [-4.475, -21.164, 24.255], [-4.475, -18.246, 24.255], [-4.475, -15.328, 24.255], [-4.475, -12.41, 24.255], [-4.475, -9.492, 24.255]]}, "structure_relaxed_by_DFT": {"cell_angstrom": [[-5.561, 0.0, 0.0], [0.0, -14.591, 0.0], [0.0, 0.0, 29.755]], "elements": ["O", "O", "O", "O", "O", "O", "Mo", "Mo", "Mo", "Mo", "Mo", "Mo", "O", "O", "O", "O", "O", "O", "O", "O", "O", "O", "O", "O", "Mo", "Mo", "Mo", "Mo", "Mo", "Mo", "O", "O", "O", "O", "O", "O", "O", "O", "O", "O", "O", "O", "Mo", "Mo", "Mo", "Mo", "Mo", "Mo", "O", "O", "O", "O", "O", "O", "O", "O", "O", "O", "O", "O", "Mo", "Mo", "Mo", "Mo", "Mo", "Mo", "O", "O", "O", "O", "O", "O", "Au", "Au", "Au", "Au", "Au", "Au", "Au", "Au", "Au", "Au", "Au", "Au", "Au", "Au", "Au", "Au", "Au", "Au", "Au", "Au", "Au", "Au", "Au", "Au", "Au", "Au", "Au", "Au", "Au", "Au", "Au", "Au", "Au", "Au", "Au", "Au", "Au", "Au", "Au", "Au"], "positions_angstrom": [[-1.455, -4.677, 5.5], [-1.455, -14.404, 5.5], [-1.455, -9.541, 5.5], [-4.354, -5.668, 5.898], [-4.354, -0.804, 5.898], [-4.354, -10.532, 5.898], [-2.845, -9.749, 6.731], [-2.845, -4.885, 6.731], [-2.845, -0.021, 6.731], [-0.232, -4.954, 6.943], [-0.232, -0.09, 6.943], [-0.232, -9.817, 6.943], [-4.331, -8.696, 7.688], [-4.331, -3.832, 7.688], [-4.331, -13.559, 7.688], [-1.591, -8.664, 7.896], [-1.591, -3.801, 7.896], [-1.591, -13.528, 7.896], [-2.921, -6.21, 8.111], [-2.921, -1.346, 8.111], [-2.921, -11.074, 8.111], [-0.251, -6.343, 8.22], [-0.251, -1.479, 8.22], [-0.251, -11.206, 8.22], [-4.225, -7.294, 9.199], [-4.225, -2.431, 9.199], [-4.225, -12.158, 9.199], [-1.755, -7.274, 9.308], [-1.755, -2.411, 9.308], [-1.755, -12.138, 9.308], [-0.179, -8.248, 10.226], [-0.179, -3.384, 10.226], [-0.179, -13.112, 10.226], [-3.039, -8.349, 10.389], [-3.039, -3.485, 10.389], [-3.039, -13.213, 10.389], [-4.377, -5.917, 10.517], [-4.377, -1.054, 10.517], [-4.377, -10.781, 10.517], [-1.651, -5.842, 10.731], [-1.65, -0.977, 10.724], [-1.65, -10.711, 10.736], [-0.092, -9.698, 11.611], [-0.093, -4.831, 11.612], [-0.093, -14.557, 11.599], [-3.182, -4.86, 11.692], [-3.183, -14.587, 11.682], [-3.181, -9.729, 11.693], [-1.622, -8.717, 12.706], [-1.624, -3.855, 12.719], [-1.623, -13.582, 12.701], [-4.44, -8.616, 12.805], [-4.439, -3.757, 12.819], [-4.441, -13.476, 12.799], [-0.237, -6.136, 13.204], [-0.235, -1.27, 13.188], [-0.239, -10.995, 13.227], [-3.041, -6.128, 13.271], [-3.042, -1.265, 13.246], [-3.042, -10.992, 13.288], [-1.634, -7.343, 13.968], [-1.634, -2.46, 13.969], [-1.632, -12.218, 13.972], [-4.434, -7.296, 14.072], [-4.43, -2.416, 14.07], [-4.434, -12.171, 14.084], [-2.996, -7.611, 15.349], [-2.994, -2.644, 15.372], [-2.994, -12.531, 15.35], [-0.298, -7.546, 15.371], [-0.294, -2.604, 15.379], [-0.3, -12.453, 15.374], [-5.839, -19.69, 17.723], [-5.833, -16.763, 17.697], [-5.836, -13.865, 17.662], [-5.838, -10.901, 17.692], [-5.836, -22.634, 17.682], [-8.621, -19.696, 17.721], [-8.61, -16.765, 17.681], [-8.615, -13.864, 17.653], [-8.621, -10.906, 17.687], [-8.612, -22.636, 17.672], [-7.229, -21.161, 19.778], [-7.229, -18.217, 19.786], [-7.226, -15.305, 19.753], [-7.229, -12.394, 19.764], [-7.228, -9.47, 19.774], [-4.447, -21.163, 19.775], [-4.446, -18.215, 19.784], [-4.443, -15.306, 19.746], [-4.448, -12.396, 19.765], [-4.447, -9.466, 19.769], [-5.84, -19.687, 21.885], [-5.84, -16.769, 21.885], [-5.84, -13.851, 21.885], [-5.84, -10.932, 21.885], [-5.84, -22.605, 21.885], [-8.62, -19.687, 21.885], [-8.62, -16.769, 21.885], [-8.62, -13.851, 21.885], [-8.62, -10.932, 21.885], [-8.62, -22.605, 21.885], [-7.23, -21.146, 23.935], [-7.23, -18.228, 23.935], [-7.23, -15.31, 23.935], [-7.23, -12.392, 23.935], [-7.23, -9.474, 23.935], [-4.45, -21.146, 23.935], [-4.45, -18.228, 23.935], [-4.45, -15.31, 23.935], [-4.45, -12.392, 23.935], [-4.45, -9.474, 23.935]]}, "run_times": ["search of a film's placings with PET-MAD (112 atoms): 106 s on 16 vCPUs (AMD EPYC).", "r²SCAN+rVV10 relaxation of a slab, 5 runs (40 to 112 atoms): 45 to 602 s each on 16 vCPUs (AMD EPYC)."]}